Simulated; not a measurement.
{"formula": "Ac3Bi2Te", "space_group": "Immm", "property": "relaxed structure and formation energy", "method": {"name": "r²SCAN+rVV10", "program": "our DFT code", "known_error": "On compounds with a large volume per atom in our tests, it missed measured formation enthalpies by 0.06 eV per atom and volumes by 1.7% on average."}, "notes": ["A learned potential took the relaxation's first steps, and DFT finished it. No distortion of lower symmetry was looked for, except any that an order of spins or orbitals brings, so the crystal may be unstable against one.", "The values with spin–orbit coupling rest on a further run, with no atom moved. All the others leave it out. In our tests on six compounds, our DFT code and VASP differed by 0.01 eV per atom on average in the coupling's effect on the formation energy.", "The hull is built from a list of measured and predicted phases of these elements, in the same method. Most of those were relaxed by a learned potential and then loosely by DFT, which in a few left the potential's cell as it was.", "Without spin–orbit coupling, which lowers free atoms of Tl, Pb, Bi and Po, the cohesive energy is too high.", "The states at the Fermi level are averaged over about 0.1 eV.", "A label such as Ac1 counts that element's sites, in the structure's order.", "The formation energy is relative to fcc Ac, rhombohedral Bi and trigonal Te.", "Our list of phases has no other structure of this formula, so none was compared.", "Actinium has no stable isotope, so this crystal is radioactive."], "structure": {"cell": {"a": 4.819, "b": 6.801, "c": 14.413}, "sites": [["Ac", "2a", 0, 0, 0], ["Ac", "4i", 0, 0, 0.3308], ["Bi", "4j", 0.5, 0, 0.1659], ["Te", "2d", 0.5, 0, 0.5]], "relaxed_in": "r²SCAN+rVV10", "before_relaxation": {"source": "a calculated one from the Alexandria database", "space_group": "Immm", "cell": {"a": 4.845, "b": 6.84, "c": 14.46}, "sites": [["Ac", "2a", 0, 0, 0], ["Ac", "4i", 0, 0, 0.3317], ["Bi", "4j", 0.5, 0, 0.1662], ["Te", "2d", 0.5, 0, 0.5]]}}, "values": {"formation_energy_eV_per_atom": -1.481, "energy_above_hull_meV_per_atom": 0, "cohesive_energy_eV_per_atom": 4.67, "band_gap_eV": 0.0, "states_at_fermi_level_per_eV_per_atom": 0.33, "unenhanced_sommerfeld_coefficient_mJ_per_K2_per_mol_of_atoms": 0.78, "density_g_per_cm3": 8.63, "volume_Å3_per_atom": 39.36, "magnetic_order": "none", "formation_energy_with_spin_orbit_eV_per_atom": -1.465, "band_gap_with_spin_orbit_eV": 0.0, "states_at_fermi_level_with_spin_orbit_per_eV_per_atom": 0.34, "dimensions_of_bonding": 3, "is_polar": false, "nearest_neighbours_Å": {"Ac–Bi": 3.38, "Ac–Te": 3.4}, "neighbours": {"Ac1": "4 Bi at 3.39 Å and 2 Te at 3.40 Å", "Ac2": "4 Bi (2 at 3.38 and 2 at 3.40 Å) and 2 Te at 3.43 Å", "Bi": "6 Ac (2 at 3.38, 2 at 3.39 and 2 at 3.40 Å) [octahedron]", "Te": "6 Ac (2 at 3.40 and 4 at 3.43 Å) [TeAc₆ octahedron]"}, "lowest_mixture_of_other_formulas": [{"formula": "Ac4Bi3Te", "space_group": "I4/mmm", "share_of_atoms": 0.667, "formation_energy_eV_per_atom": -1.439, "structure_is_by_analogy": true}, {"formula": "Ac2BiTe", "space_group": "P4/mmm", "share_of_atoms": 0.333, "formation_energy_eV_per_atom": -1.556, "structure_is_by_analogy": true}], "energy_above_that_mixture_meV_per_atom": -3}, "notes_on_the_results": {"notes": ["The relaxed crystal is itself among the listed phases, one from Alexandria.", "No lower state came from starting with parallel spins. The first, coarse run had moments, which died in the relaxation."]}, "run_times": {"relaxation_and_ground_state": ["The learned potential PET-MAD, first guess at the structure, which DFT may not use (6 atoms): 9 s on 4 vCPUs (AMD EPYC).", "Our DFT code, r²SCAN+rVV10 single point, 4 runs (6 atoms): from 24 s (144 k-points, light settings) to 77 s (144 k-points, spin-polarised, light settings) on 4 vCPUs (Intel Xeon), summing to 3.7 min.", "Our DFT code, r²SCAN+rVV10 relaxation, 2 runs (6 atoms): 25 s (432 k-points, 4 steps) and 3.0 min (160 k-points, spin-polarised, 8 steps) on 16 vCPUs.", "Our DFT code, r²SCAN+rVV10 single point with band energies (6 atoms, 192 k-points, bands at 175 k-points): 17 s on 16 vCPUs (Intel Xeon).", "Our DFT code, r²SCAN+rVV10 single point with density of states (6 atoms, 72 k-points, 576-point k-mesh for the density of states): 63 s on 4 vCPUs (Intel Xeon).", "Our DFT code, r²SCAN+rVV10+SOC single point with density of states (6 atoms, 72 k-points, 576-point k-mesh for the density of states): 52 s on 16 vCPUs (AMD EPYC).", "Together these used 93 vCPU-minutes."]}}